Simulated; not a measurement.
{"subject": "Segregation of Cl in place of Co to the coincidence interface of Si-terminated CoSi2(111) with two sheets of graphene", "series": ["Guests in place of Co at the coincidence interface of Si-terminated CoSi2(111) with two sheets of graphene, in which the guest changes", "Cl in place of Co at the interfaces of CoSi2 (fluorite), in which the other material or the faces that meet changes"], "method": "Plane-wave PAW r²SCAN+rVV10, at a cutoff of 510 eV, with no spin–orbit coupling, zero-point energy or entropy. The periodic cell has 192 sites and one guest for every 1.10 nm² of the interface, 11.3 Å from its images. Its size is fixed, and its second interface, whose atoms are held, is 13.9 Å away across the CoSi2. The learned potential PET-MAD proposed forms at the interface from 10 starts. r²SCAN+rVV10 relaxed 1 of those forms, mostly the likeliest to be lowest. The perfect crystal, in a cell of 96 sites, was searched likewise. Throughout, the perfect crystal included, the guest replaces one Co atom. It may prefer another sort of site, which isn't compared here. A guest beside a vacancy wasn't tried, and a large one may lie lower there. Nor was it tried on the sites of the C or inside that, where it may lie lower. Relaxations ran to 0.015 eV/Å, looser than the program's default, on 4 k-points with a Gaussian smearing of 0.25 eV. Each energy is a single point on 27 k-points, at a smearing of 0.15 eV, with a search for lower electronic states, extrapolated to no smearing. In those the program solves a few k-points and interpolates to the rest, which isn't its default, and the search's trials take a coarser mesh. The other cells' meshes are about as dense. The other methods are such single points on r²SCAN+rVV10's lowest structures, scaled to their own volume of CoSi2: rev-vdW-DF2 (390 eV, lengths × 1.0081) and RPBE+D4 (390 eV, lengths × 0.994). Neighbours are an element's atoms up to 1.25 times as far as its nearest. A segregation energy is a form's energy less that of the guest's lowest form in the perfect crystal, so a negative one means that the interface binds it. The perfect crystal's lowest form was also relaxed in r²SCAN in a cell of 324 sites. That changes its lowest energy by -0.15 eV in r²SCAN, and the segregation energies count from there. r²SCAN+rVV10, rev-vdW-DF2 and RPBE+D4 take r²SCAN's change. Whether the guest would dissolve or precipitate isn't tested.", "known_errors": "In our tests on 6 cases at interfaces, twice the area moved the lowest segregation energy by 0.04 eV on average (8% of the mean size, and at most 0.11 eV), and the change in the work of separation by 0.07 eV on average (8% of the mean size, and at most 0.18 eV). Harder searches on other potentials found a form over 0.05 eV lower, in the bulk or at the interface, in none of 20 random cases, and on the faces in 4 of 20. None of those tests had a compound wire or SiO2. ", "lab_check": "Too few measurements could be compared to pass or fail our segregation energies at interfaces. Against the only one, a loosely measured enthalpy at Al's interface with Al₂O₃, r²SCAN bound the guest too weakly, by 57% of the measured size.", "clean_interface": {"method": "r²SCAN+rVV10", "surface_cells_of_wire_and_partner": [3, 7], "angle_between_their_shortest_lattice_vectors_deg": 10.9, "wire_strain_percent": 0, "partner_principal_strains_percent": [0.1, 0.1], "wire_thickness_A": 13.9, "partner_thickness_A": 6.7, "wire_atoms_in_a_full_layer": 27, "wire_atoms_added_at_the_interface": 0, "wires_outer_layers": [{"atoms": 27, "spacing_from_the_partners_first_layer_A": 4.1}], "pairs_across_the_interface": {"Co-C": {"shortest_A": 4.15}, "Si-C": {"shortest_A": 3.4}}, "a_layer_of_the_wire": "It has 3 planes, over which its values are means. The outermost plane is 3.41 Å from the partner's first layer.", "work_of_separation_J_m2": 0.4, "work_of_parting_one_layer_within_the_wire_J_m2": 3.67, "found_by": "learned potentials' searches over translations and the number of the wire's formula units, with the lowest forms relaxed in r²SCAN+rVV10. The orientation and termination were chosen, and the interface was kept sharp."}, "in_the_perfect_crystal": [{"form": "in place of Co", "r²SCAN+rVV10": {"site_without_the_guest": {"neighbours": "8 Si at a mean 2.30 Å", "Voronoi_volume_A3": 10.5}, "guest_to_neighbours_A": {"Si": [2.6, 2.6, 2.6, 2.6, 2.6, 2.6, 2.6, 2.6]}, "guest_Voronoi_volume_A3": 15.2, "largest_move_of_the_host_A": 0.3, "guest_Bader_charge_e": -0.9, "guest_Hirshfeld_moment_muB": 0.0}, "rev-vdW-DF2": {"guest_Hirshfeld_moment_muB": 0.0}, "RPBE+D4": {"guest_Hirshfeld_moment_muB": 0.0}}], "at_the_interface": [{"form": "off its site, 0.8 Å from the plane, with one Co site left empty 1.6 Å away", "such_places_per_nm2": 8.2, "r²SCAN+rVV10": {"site_without_the_guest": {"neighbours": "7 Si at a mean 2.28 Å", "Voronoi_volume_A3": 12.6}, "guest_off_that_site_A": 1.58, "guest_to_neighbours_A": {"Si": [2.29, 2.63, 2.68], "C": [2.87, 2.87, 3.1, 3.1, 3.31, 3.32, 3.49, 3.49]}, "guest_Voronoi_volume_A3": 20.4, "largest_move_of_the_host_A": 0.24, "guest_Bader_charge_e": -0.74, "guest_Hirshfeld_moment_muB": 0.0, "segregation_energy_eV": -2.95}, "rev-vdW-DF2": {"guest_Hirshfeld_moment_muB": 0.0}, "RPBE+D4": {"guest_Hirshfeld_moment_muB": 0.0}}], "lowest_form": {"segregation_energy_eV": {"r²SCAN+rVV10": -2.95, "rev-vdW-DF2": -2.73, "RPBE+D4": -3.4}, "agreement": "The methods agree on the sign. In r²SCAN+rVV10, rev-vdW-DF2 and RPBE+D4 the interface binds the guest. They span 0.67 eV, or 20% of the largest."}, "cohesion": {"method": "The cell is parted between its two materials by 13 Å of vacuum, with a dipole correction, and relaxed. The change in the work of separation is the guest's energy on the faces less that in its lowest form at the interface (Rice and Wang's measure), so a positive one strengthens it and a negative one embrittles it. This is ideal brittle parting, with no plasticity, and it matters only as far as the guest gathers there. r²SCAN+rVV10 relaxed 2 of the potential's forms on the faces. The two materials stay joined at the cell's second interface.", "lab_check": "This sort missed its lab check, of the sign of a guest's effect on adhesion. With the guest in the lowest form that counted on either face, r²SCAN (in some cases r²SCAN+rVV10) had the right sign in 12 of 13 cases where it lowers a measured adhesion, and in 6 of 11 where it raises one (3 of 11 before we found values on oxides' faces unsound, and stopped counting them). With the guest kept on the wire's face those were 9 of 13 and 9 of 11. Most of the measurements are loose, and a bare face can be far more reactive than a real one.", "with_the_guest_on_the_face_of_the_wire": {"form": "1.8 Å beyond the outermost plane of the face of CoSi2, with one Co site left empty 2.7 Å away", "r²SCAN+rVV10": {"site_without_the_guest": {"neighbours": "7 Si at a mean 2.28 Å"}, "guest_off_that_site_A": 2.71, "guest_to_neighbours_A": {"Si": [2.1]}, "largest_move_of_the_host_A": 0.15, "guest_Bader_charge_e": -0.76, "guest_Hirshfeld_moment_muB": 0.0, "change_in_work_function_eV": 0.0, "segregation_energy_eV": -3.79}, "rev-vdW-DF2": {"guest_Hirshfeld_moment_muB": 0.0}, "RPBE+D4": {"guest_Hirshfeld_moment_muB": 0.0}, "change_in_work_of_separation_eV_per_guest": {"r²SCAN+rVV10": -0.84, "rev-vdW-DF2": -0.71, "RPBE+D4": -0.64}, "at_this_coverage": {"r²SCAN+rVV10": {"J_m2": -0.12, "percent_of_the_clean_work": -30.6}}, "agreement": "The methods agree on the sign. In r²SCAN+rVV10, rev-vdW-DF2 and RPBE+D4 it lowers the work of separation of the interface. They span 0.20 eV, or 24% of the largest."}, "with_the_guest_on_the_face_of_the_other_material": {"form": "2.9 Å beyond the outermost plane of the face of C, with one Co site left empty on the other face", "r²SCAN+rVV10": {"site_without_the_guest": {"neighbours": "7 Si at a mean 2.28 Å"}, "guest_to_neighbours_A": {"C": [2.92, 3.24, 3.25, 3.27]}, "largest_move_of_the_host_A": 0.14, "guest_Bader_charge_e": -0.47, "guest_Hirshfeld_moment_muB": 0.45, "change_in_work_function_eV": 1.85, "segregation_energy_eV": -1.07}, "rev-vdW-DF2": {"guest_Hirshfeld_moment_muB": 0.45}, "RPBE+D4": {"guest_Hirshfeld_moment_muB": 0.43}, "change_in_work_of_separation_eV_per_guest": {"r²SCAN+rVV10": 1.89, "rev-vdW-DF2": 1.82, "RPBE+D4": 1.99}, "at_this_coverage": {"r²SCAN+rVV10": {"J_m2": 0.28, "percent_of_the_clean_work": 69.0}}, "agreement": "The methods agree on the sign. In r²SCAN+rVV10, rev-vdW-DF2 and RPBE+D4 it raises the work of this parting, which isn't the easiest. They span 0.17 eV, or 9% of the largest."}}, "structure": {"about": "The lowest form at the interface, relaxed in r²SCAN+rVV10, in Å, from the guest outwards. The interface is normal to z.", "cell": [[5.63, 9.751, 0.0], [-11.259, 0.0, 0.0], [0.0, 0.0, 20.642]], "atoms": "Cl 0.00 0.00 0.00; Si -1.84 -1.04 -0.87; Si 2.23 -1.09 -0.87; Si 0.15 2.53 -0.86; C -0.16 0.89 2.72; C 0.91 -0.04 2.72; C -1.50 0.42 2.67; C 0.64 -1.44 2.67; Si 0.16 -2.10 -2.43; Si -1.75 1.23 -2.42; C -1.77 -0.97 2.63; C -0.70 -1.90 2.63; Si 2.05 1.21 -2.40; C 0.11 2.28 2.64; C 2.25 0.42 2.64; Si 0.16 0.12 -3.79; Co -1.68 -3.09 -1.60; Co -3.54 0.12 -1.59; C -2.57 1.35 2.59; C 1.71 -2.36 2.59; Co 2.00 -3.10 -1.60; C 2.52 1.81 2.58; C 1.45 2.74 2.59; Co -1.71 3.32 -1.60; Co 3.86 0.13 -1.58; Co 2.03 3.32 -1.58; C -0.97 3.21 2.58; C 3.32 -0.51 2.58; C -3.11 -1.44 2.56; C -0.97 -3.29 2.56; Si 0.16 -4.25 -0.95; Si -3.63 2.30 -0.95; C -2.31 2.74 2.56; C 3.06 -1.90 2.57; Si 3.95 2.31 -0.94; C -3.91 0.88 2.54; C 1.45 -3.76 2.54; Si -3.62 -2.07 -2.40; C -4.18 -0.51 2.54; C 0.11 -4.22 2.53; Si 3.95 -2.07 -2.40; C -3.38 -2.83 2.53; C -2.31 -3.76 2.53; Co 0.16 -2.03 -4.66; Si 0.16 4.49 -2.40; Co -1.70 1.19 -4.66; C 3.86 2.28 2.52; C 1.71 4.13 2.53; Co 2.02 1.19 -4.65; C -0.70 4.60 2.52; Si -1.72 -3.14 -3.90; C 4.66 -0.04 2.53; Si -3.60 0.12 -3.90; Si 2.05 -3.14 -3.90; Si -1.72 3.38 -3.90; Si 3.92 0.12 -3.89; Si 2.04 3.38 -3.89; C -3.38 3.67 2.52; Si -3.58 -4.22 -0.96; Si -5.47 -0.95 -0.96; C 4.93 1.35 2.52; Si -1.71 -0.96 -5.41; Si 2.04 -0.96 -5.41; C -0.37 -0.49 5.84; Si 0.16 2.29 -5.41; C 2.52 -4.69 2.51; C -0.10 0.91 5.83; C 0.71 -1.42 5.84; C 4.13 3.67 2.51; C 3.05 4.60 2.51; C 1.24 1.37 5.83; C -5.52 -0.97 2.52; C -1.71 -0.95 5.84; C -1.17 1.83 5.83; Co -3.59 -2.04 -4.67; C 2.05 -0.95 5.84; C -4.72 -3.29 2.51; C 2.32 0.44 5.84; Si 5.79 1.18 -2.35; Si 3.89 4.47 -2.35; Co 3.91 -2.04 -4.67; Co 0.16 4.45 -4.68; C -2.78 -0.02 5.84; C 0.44 -2.81 5.83; C -2.51 1.37 5.84; Co -5.47 -3.13 -1.64; C -1.97 -2.35 5.84; C 1.51 2.76 5.83; C -0.90 3.23 5.83; C -5.79 -2.37 2.51; C -0.90 -3.27 5.83; Si 0.16 -4.21 -5.39; Si -3.59 2.28 -5.39; C 3.12 -1.88 5.84; Co 5.79 3.37 -1.59; C 0.44 3.69 5.83; C 3.66 0.90 5.84; C 6.27 1.81 2.51; Si 3.90 2.28 -5.38; C 1.51 -3.74 5.83; C -4.12 -0.49 5.83; C -3.58 2.30 5.84; Si 0.17 -2.04 -6.96; C 2.85 3.23 5.84; Si -1.71 1.21 -6.96; C 2.85 -3.27 5.84; C -3.31 -2.81 5.84; C -4.99 -4.69 2.52; C 5.47 4.13 2.51; Si 2.04 1.21 -6.95; C 3.92 2.30 5.84; Si -5.47 -3.13 -3.92; C -1.97 4.15 5.84; C 4.46 -1.42 5.83; C 4.73 -0.02 5.83; Co 5.79 1.20 -4.65; Co 3.91 4.45 -4.65; C -4.39 -1.88 5.83; C -1.17 -4.67 5.83; C -3.31 3.69 5.84; C 6.54 3.21 2.51; Si -3.59 -4.21 -5.40; Si 5.79 3.37 -3.88; Si -5.47 -0.96 -5.40; C -5.19 0.44 5.83; Co -1.71 -0.95 -7.70; Co 2.05 -0.95 -7.70; Co 0.17 2.29 -7.70; C -3.58 -4.20 5.84; C 3.12 4.62 5.84; C -7.13 -2.83 2.52; Si -3.58 -2.04 -6.97; Si 3.92 -2.04 -6.97; Si 0.17 4.46 -6.97; C 5.26 2.76 5.84; Si 0.17 0.13 -8.46; C -5.73 -2.35 5.83; Si -7.36 -4.22 -0.96; Co 0.17 -4.20 -7.69; Co -3.58 2.29 -7.69; C 6.34 1.83 5.84; C -7.40 -4.22 2.51; Co 3.92 2.29 -7.68; C -4.92 -4.67 5.84; C 5.53 4.15 5.83; Si 5.80 1.21 -6.95; Si 3.92 4.46 -6.95; C -6.00 -3.74 5.84; Si -1.71 -3.12 -8.46; Si -3.58 0.13 -8.46; Si 7.68 4.46 -2.35; Si 2.04 -3.12 -8.46; Si -1.71 3.38 -8.46; Si 3.92 0.13 -8.46; Si 2.05 3.38 -8.46; Si 0.17 -2.03 9.24; Co -3.58 -4.20 -7.70; Si -1.71 1.22 9.24; Co -5.46 -0.95 -7.69; Si 2.05 1.21 9.24; Co 0.17 0.13 9.90; Co 7.67 4.45 -4.66; Si -7.35 -4.21 -5.40; Si -3.58 -2.04 9.24; C 6.87 4.62 5.83; Si -1.71 -0.95 -9.98; Si 2.05 -0.95 -9.98; Si 0.17 2.30 -9.98; Si 3.92 -2.03 9.24; Si 0.17 4.47 9.24; C -7.34 -4.20 5.84; Co -1.70 -3.12 9.90; Co -3.58 0.13 9.90; Si -5.46 -3.12 -8.46; Co 2.05 -3.12 9.90; Co -1.70 3.38 9.90; Co 3.93 0.13 9.90; Co 2.05 3.38 9.90; Si 5.80 3.38 -8.46; Si 0.17 -4.20 -9.98; Si -3.58 2.30 -9.98; Si 3.92 2.30 -9.98; Si 5.80 1.22 9.24; Si 3.92 4.47 9.24; Si 7.67 4.46 -6.95; Si -3.58 -4.20 -9.98; Si -5.46 -0.95 -9.98; Co -7.34 -4.21 -7.69; Co -5.46 -3.12 9.90; Co 5.80 3.38 9.90; Si 7.68 4.46 9.24; Si -7.34 -4.20 -9.98"}, "run_times": ["r²SCAN+rVV10 stresses of the perfect crystal, for its lattice, in the DFT code (3 atoms): 8 s on 16 vCPUs (AMD EPYC).", "relaxations with the learned potential PET-MAD, which propose the guest's sites, 3 runs (96 to 192 atoms): 76 to 310 s each on 16 vCPUs (AMD EPYC).", "r²SCAN+rVV10 relaxation, 9 runs (96 to 192 atoms): 71 to 3,763 s each on 8 vCPUs (AMD EPYC, Intel Xeon).", "r²SCAN+rVV10 single point, with a search for lower electronic states, in the DFT code, 2 runs (96 atoms): 414 to 682 s each on 8 vCPUs (Intel Xeon).", "rev-vdW-DF2 stresses of the perfect crystal, for its lattice, in the DFT code (3 atoms): 11 s on 16 vCPUs (AMD EPYC).", "rev-vdW-DF2 single point, with a search for lower electronic states, in the DFT code, 2 runs (96 atoms): 217 to 304 s each on 8 vCPUs (AMD EPYC).", "RPBE+D4 stresses of the perfect crystal, for its lattice, in the DFT code (3 atoms): 8 s on 16 vCPUs (AMD EPYC).", "RPBE+D4 single point, with a search for lower electronic states, in the DFT code, 2 runs (96 atoms): 161 to 206 s each on 8 vCPUs (AMD EPYC).", "r²SCAN+rVV10 single point, with a search for lower electronic states, in the DFT code, 3 runs (192 atoms): 673 to 1,562 s each on 16 vCPUs (AMD EPYC, AMD EPYC 9755).", "rev-vdW-DF2 single point, with a search for lower electronic states, in the DFT code (192 atoms): 369 s on 16 vCPUs (AMD EPYC).", "rev-vdW-DF2 single point, with a search for lower electronic states, in the DFT code, 2 runs (192 atoms): 21 to 27 s each on one H200.", "RPBE+D4 single point, with a search for lower electronic states, in the DFT code (192 atoms): 575 s on 16 vCPUs (Intel Xeon).", "RPBE+D4 single point, with a search for lower electronic states, in the DFT code, 2 runs (192 atoms): 22 to 26 s each on one H200.", "r²SCAN+rVV10 single point, with a search for lower electronic states, in the DFT code (192 atoms): 79 s on one H200.", "r²SCAN+rVV10 single point, with a search for lower electronic states, in the DFT code, in which at least one calculation stopped for want of memory (192 atoms): 1,465 s on 16 vCPUs (Intel Xeon).", "r²SCAN+rVV10 single point, with a search for lower electronic states, in the DFT code (192 atoms): 1,333 s on 32 vCPUs (Intel Xeon).", "rev-vdW-DF2 single point, with a search for lower electronic states, in the DFT code, 2 runs (192 atoms): 27 to 34 s each on one H100.", "RPBE+D4 single point, with a search for lower electronic states, in the DFT code, 2 runs (192 atoms): 24 to 32 s each on one H100.", "r²SCAN relaxation (96 atoms): 48 s on 8 vCPUs (AMD EPYC).", "r²SCAN single point, with a search for lower electronic states, in the DFT code, 2 runs (96 atoms): 340 to 382 s each on 8 vCPUs (AMD EPYC).", "r²SCAN relaxation (324 atoms): 11 s on one H100.", "r²SCAN single point, with a search for lower electronic states, in the DFT code, 2 runs (324 atoms): 81 to 82 s each on one H100."]}